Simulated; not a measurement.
{"formula": "Hf3ZrZnGa11", "space_group": "P4mm", "property": "Bader charges", "method": {"name": "r²SCAN, with Bader's analysis of the density", "program": "our DFT code", "known_error": "In our tests on over 100 crystals, our DFT code's and VASP's mean charges of an element differed by 0.01 e in the median, and by about 0.3 e at most, in perchlorates, where our DFT code's match a calculation with all the electrons."}, "notes": ["Sites are numbered by element in the order of the structure's list, and are given only where an element's atoms differ by 0.05 e or more.", "A Bader charge is not an oxidation state: in a salt it's usually smaller, and in an alloy it also counts how the atoms share the space.", "Our own script averages the atoms' charges, and gives any maximum of the density on a bond between two like atoms of a non-metal or metalloid to those atoms.", "Electrons between the atoms, as in an electride, count as an atom's unless the density has a maximum there.", "The values leave out spin–orbit coupling."], "values": {"mean_charges_e": {"Hf": 1.3, "Zr": 1.27, "Zn": -0.33, "Ga": -0.44}, "charges_of_unlike_sites_e": {"Ga1": -0.48, "Ga2": -0.48, "Ga3": -0.51, "Ga4": -0.5, "Ga5": -0.36, "Ga6": -0.49, "Ga7": -0.33}, "mean_basin_volumes_Å3": {"Hf": 14.8, "Zr": 14.8, "Zn": 15.3, "Ga": 17.5}}, "structure": {"cell": {"a": 3.941, "c": 17.229}, "sites": [["Hf", "1a", 0, 0, 0], ["Hf", "1a", 0, 0, 0.2343], ["Hf", "1b", 0.5, 0.5, 0.4974], ["Zr", "1b", 0.5, 0.5, 0.7343], ["Zn", "1b", 0.5, 0.5, 0.2386], ["Ga", "1a", 0, 0, 0.4856], ["Ga", "1a", 0, 0, 0.7388], ["Ga", "1b", 0.5, 0.5, 0.9966], ["Ga", "2c", 0.5, 0, 0.1196], ["Ga", "2c", 0.5, 0, 0.3611], ["Ga", "2c", 0.5, 0, 0.6143], ["Ga", "2c", 0.5, 0, 0.8682]], "relaxed_in": "r²SCAN", "starting_structure": "a calculated one, made by putting other elements into a structure from the Materials Project or the Crystallography Open Database and relaxing it with the learned potential PET-OMat"}, "ground_state": {"method": "r²SCAN", "program": "our DFT code", "energy_above_hull_meV_per_atom": 13, "magnetic_order": "none"}, "run_times": {"this_property": ["Our DFT code, r²SCAN single point with Bader charges (16 atoms, 324 k-points): 2.1 min on 4 vCPUs (Intel Xeon)."]}}